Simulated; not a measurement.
{"formula": "Ba2La2Se5", "space_group": "Cmce", "property": "electronic permittivity and Born charges", "method": {"name": "HSE06 perturbation theory, with the ions held, on the structure from r²SCAN+rVV10", "program": "dft", "known_error": "In our tests of HSE06 on 19 crystals without moments, the electronic permittivity was typically 2% from the measured one, and at worst 35% too low."}, "notes": ["The indices and the reflectance, at normal incidence, hold well below the gap and above the vibrations, and the polarisability is by Clausius and Mossotti's relation. A single permittivity is a mean over directions, and the single index and the reflectance follow from the mean electronic permittivity. The principal indices are listed lowest first, and the birefringence is their spread.", "Tensors have x along a and y in the plane of a and b, and a Born tensor is that of the atom at its site's listed position, with a row for each direction of the field. An element's sites are numbered in the structure's order.", "The structure's stability wasn't tested in HSE06.", "The remaining notes are on the crystal's structure and ground state.", "The gap in r²SCAN+rVV10 is typically 20 to 30% too narrow, by our tests."], "values": {"electronic_permittivity": 6.28, "refractive_index": 2.51, "principal_refractive_indices": [2.441, 2.535, 2.54], "birefringence": 0.099, "reflectance_below_the_gap": 0.184, "electronic_polarisability_Å3_per_formula_unit": 41.4, "electronic_permittivity_tensor": [[5.96, 0, 0], [0, 6.45, 0], [0, 0, 6.42]], "born_charges_e": [{"site": "Ba", "mean": 2.76, "tensor": [[3.56, 0, 0], [0, 2.39, -0.11], [0, -0.11, 2.32]]}, {"site": "La", "mean": 3.82, "tensor": [[2.78, 0, 0], [0, 4.33, -0.03], [0, -0.02, 4.35]]}, {"site": "Se1", "mean": -2.66, "tensor": [[-1.88, 0, 0], [0, -3.04, -0.1], [0, 0.05, -3.05]]}, {"site": "Se2", "mean": -2.63, "tensor": [[-2.7, 0.07, 0.06], [0.04, -2.6, 0.01], [0.05, -0.01, -2.57]]}]}, "structure": {"cell": {"a": 15.768, "b": 8.296, "c": 8.306}, "sites": [["Ba", "8d", 0.2, 0, 0], ["La", "8f", 0, 0.1594, 0.3401], ["Se", "4a", 0, 0, 0], ["Se", "16g", 0.1266, 0.1526, 0.6508]], "relaxed_in": "r²SCAN+rVV10", "starting_structure": "a calculated one from the Alexandria database"}, "ground_state": {"method": "r²SCAN+rVV10", "program": "dft", "energy_above_hull_meV_per_atom": 6, "magnetic_order": "none"}, "run_times": {"this_property": ["HSE06 single point (18 atoms, 3×3×3 k-mesh): 80 s on 16 vCPUs (Intel Xeon).", "HSE06 DFPT permittivity and Born charges with their ground state (18 atoms, 3×3×3 k-mesh, further k-points of its own for the field's response): 7.7 min on 32 vCPUs (Intel Xeon).", "Together these used 4.4 vCPU-hours."]}}